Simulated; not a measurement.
{"material": "amorphous Zn₄₆Ge₂₉Sn₂₅ oxide", "nominal_atomic_percent": {"Ge": 11.42, "O": 60.63, "Sn": 9.84, "Zn": 18.11}, "how_its_cells_were_made": "The learned potential PET-MAD-S 1.6 cooled 6 melts of about 100 atoms (starting temperature 3200 to 3900 K) at 70 to 86 K/ps, with its pressure corrected to DFT's, to 45% of their starting temperature, and then to 300 K in a few ps. VASP, in r²SCAN+rVV10 without spin, then relaxed each glass's atoms and volume at 0 K. Springs kept the hot anions from pairing. So fast a quench leaves more disorder than a real glass has, and the composition may really crystallise or unmix.", "cells": 6, "density": {"method": "The volume that VASP's r²SCAN+rVV10 gave after the learned potential's quench.", "known_error": "It was 4% from the measured density (root mean square) in 45 oxide glasses and dense films.", "g_per_cm3": 5.58}, "thermal_conductivity": {"method": "Calculated by the harmonic theory of Allen and Feldman, in r²SCAN+rVV10 without spin, by our plane-wave PAW DFT code. That relaxed each cell's atoms again at its volume, to 0.003 eV/Å, and found its force constants by perturbation theory, at 500 eV and Γ. They were interpolated to 4×4×4 wavevectors, with the long-ranged forces of the Born charges. A mode's diffusivity sums its couplings to the others by the heat flux, and we gave that sum's delta function a Gaussian's standard deviation of 0.99 to 1.1 meV, which is four spacings of the lower half of the modes. The modes have Bose–Einstein statistics, and the structure is frozen at every temperature. Anharmonicity, the long free paths of sound waves, any electrons' heat and a film's interfaces are left out.", "known_error": "It usually reads low, and it failed its check on films. For about 55 bulk oxide glasses at room temperature, it gave a median 0.8 of the measured value, and 0.65 to 1.1 for eight in ten. About a quarter of those were measured as diffusivities, which we multiplied by our own heat capacities. For 19 oxide and nitride films the median was 0.8 too, but that range was 0.5 to 1.6, and it predicted the changes between one laboratory's films no better than assuming none. In–Zn and In–Ga–Zn oxides read 0.45 to 0.75, and no oxide of Hf or Zr could be checked. Other temperatures are nearly unchecked, and the cold values can be much lower still, as Si₃N₄'s was at 100 K.", "numerical_tests": "In tests on three to fourteen oxide cells each, other k-points, a higher cutoff or HSE06 moved the value at 300 K by under 2%. Twice the atoms moved Al₂O₃'s by 2%, and SiO₂'s by −1 ± 8%. VASP's force constants, with our own sum, agreed within 3% in two cells.", "at_300_k_w_per_m_k": 0.751, "its_standard_error_over_the_cells": 0.02, "by_cell_at_300_k_w_per_m_k": {"1": 0.773, "2": 0.668, "3": 0.768, "4": 0.757, "5": 0.749, "6": 0.791}, "thermal_diffusivity_at_300_k_mm2_per_s": 0.297, "by_temperature_w_per_m_k": {"100 K": 0.436, "150 K": 0.567, "200 K": 0.652, "250 K": 0.71, "300 K": 0.751, "400 K": 0.801, "500 K": 0.829, "600 K": 0.846}}, "minimum_thermal_conductivity": {"method": "Cahill and Pohl's formula, for comparison, with the speeds of sound from Voigt's averages of VASP's r²SCAN+rVV10 elastic constants. For those a learned potential proposed how the ions follow a strain.", "known_error": "For about 75 oxides and nitrides, the value at 300 K was a median 1.0 times the measured one, and 0.7 to 1.6 for eight in ten. Such cells' Young's moduli average about a fifth under the measured ones, so the speeds are probably a tenth low.", "longitudinal_and_transverse_speeds_km_per_s": [5.02, 2.63], "at_300_k_w_per_m_k": 0.96, "at_high_temperature_w_per_m_k": 1.1}, "thermodynamics": {"method": "Our harmonic sums over the same r²SCAN+rVV10 modes of our DFT code, at constant volume.", "known_error": "They weren't checked against measurements. They leave out anharmonicity, expansion, the glass transition and the configurational entropy.", "heat_capacity_j_per_g_k": {"100 K": 0.201, "150 K": 0.291, "200 K": 0.361, "250 K": 0.414, "300 K": 0.453, "400 K": 0.505, "500 K": 0.534, "600 K": 0.553}, "vibrational_entropy_at_300_k_j_per_k_and_mole_of_atoms": 20.7, "zero_point_energy_mev_per_atom": 68.2}, "vibrations": {"method": "Our sums over the same harmonic r²SCAN+rVV10 modes and Allen–Feldman diffusivities of our DFT code, with the cells pooled. A participation ratio is 1 where all atoms share a mode's energy equally.", "known_error": "They weren't checked against measurements. In four cells of various glasses, VASP's wavenumbers agreed within about 5 cm⁻¹ (root mean square). So small a cell describes the lowest band poorly, and overstates a localised mode's participation ratio.", "columns": ["per cent of the modes", "their mean diffusivity in mm²/s", "per cent of the conductivity at 300 K", "their mean participation ratio at Γ", "per cent of the infrared intensity at Γ, by the Born charges of every cell"], "by_wavenumber_per_cm": {"0 to 50": [1.8, 0.788, 6.4, 0.13, 0.2], "50 to 100": [8.4, 0.464, 17.2, 0.28, 0.9], "100 to 150": [10.9, 0.406, 19.1, 0.35, 1.9], "150 to 200": [9.9, 0.367, 15.4, 0.4, 4.2], "200 to 250": [9.0, 0.312, 11.4, 0.42, 5.7], "250 to 300": [8.2, 0.244, 7.8, 0.4, 5.9], "300 to 350": [6.5, 0.197, 4.7, 0.35, 6.4], "350 to 400": [4.9, 0.164, 2.8, 0.26, 6.5], "400 to 450": [4.9, 0.162, 2.6, 0.22, 10.2], "450 to 500": [6.0, 0.198, 3.5, 0.23, 12.1], "500 to 550": [5.4, 0.196, 2.9, 0.23, 8.6], "550 to 600": [4.6, 0.171, 2.0, 0.18, 6.6], "600 to 650": [3.6, 0.139, 1.1, 0.14, 6.1], "650 to 700": [3.5, 0.138, 1.0, 0.13, 7.0], "700 to 750": [4.0, 0.143, 1.0, 0.13, 6.8], "750 to 800": [3.9, 0.12, 0.7, 0.11, 5.8], "800 to 850": [2.9, 0.078, 0.3, 0.07, 3.3], "850 to 900": [1.2, 0.057, 0.1, 0.04, 1.3], "900 to 950": [0.3, 0.018, 0.0, 0.02, 0.5]}}, "dielectric_response": {"method": "Perturbation theory in r²SCAN+rVV10 by our DFT code, on a shifted 2×2×2 mesh, with the ions' part from the harmonic modes at Γ. One soft mode can dominate that part in a cell, so these are medians over every cell.", "known_error": "These weren't themselves checked against measurements. In 356 oxide cells both constants were a median 2% above those of a method in VASP, whose static constant erred by about 25% against measured oxides. That one was 1.6 to 1.8 times too high for five of nine films with much La or Zr, and only 0.4 to 0.6 of the four highest measured constants, those of Nb₂O₅, SrTa₂O₆, LaLuO₃ and a bismuth borate.", "electronic_dielectric_constant": 3.87, "static_dielectric_constant": 12.7, "mean_born_charges_e": {"Ge": 3.46, "O": -1.96, "Sn": 4.02, "Zn": 2.19}}, "run_times": ["r²SCAN+rVV10 relaxation, perturbation theory with a field and Allen–Feldman sums in our DFT code, 6 runs (99 to 104 atoms): 550 to 766 s each on 16 vCPUs (AMD EPYC)."]}